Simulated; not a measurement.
{"formula": "Ca2Rh3PtSi4", "space_group": "P-4m2", "property": "relaxed structure and formation energy", "method": {"name": "r²SCAN", "program": "dft", "known_error": "On alloys and other crystals with few anions or none in our tests, it missed measured formation enthalpies by 0.05 eV per atom and volumes by 1.5% on average. Its competing phases and elements may have used any of our builds. Put on one zero, their energies agreed within 0.13 meV per atom in nine of ten, but about one magnetic run in fifty ended in another state."}, "notes": ["A learned potential took the relaxation's first steps, and DFT finished it. No distortion of lower symmetry was looked for, except any that an order of spins or orbitals brings, so the crystal may be unstable against one.", "The values with spin–orbit coupling rest on a further run, with no atom moved. All the others leave it out.", "The hull is built from a list of measured and predicted phases of these elements, in the same method. Most of those were relaxed by a learned potential and then loosely by DFT, which in a few left the potential's cell as it was.", "In our tests the cohesive energies of 22 transition metals missed by 0.4 eV per atom on average, and a compound carries its elements' errors in proportion.", "The states at the Fermi level are averaged over about 0.1 eV.", "A label such as Rh1 counts that element's sites, in the structure's order.", "The formation energy is relative to fcc Ca, fcc Rh, fcc Pt and diamond Si.", "Our list of phases has no other structure of this formula, so none was compared."], "values": {"formation_energy_eV_per_atom": -0.954, "energy_above_hull_meV_per_atom": 89, "cohesive_energy_eV_per_atom": 5.44, "band_gap_eV": 0.0, "states_at_fermi_level_per_eV_per_atom": 0.56, "unenhanced_sommerfeld_coefficient_mJ_per_K2_per_mol_of_atoms": 1.32, "density_g_per_cm3": 6.91, "volume_Å3_per_atom": 16.72, "magnetic_order": "none", "formation_energy_with_spin_orbit_eV_per_atom": -0.948, "band_gap_with_spin_orbit_eV": 0.0, "states_at_fermi_level_with_spin_orbit_per_eV_per_atom": 0.56, "dimensions_of_bonding": 3, "is_polar": false, "nearest_neighbours_Å": {"Rh–Si": 2.41, "Pt–Si": 2.44, "Ca–Rh": 3.11}, "neighbours": {"Ca": "6 Rh (4 at 3.11 and 2 at 3.28 Å), 8 Si (4 at 3.14 and 4 at 3.19 Å) and 2 Pt at 3.28 Å", "Rh1": "4 Si at 2.44 Å, 4 Pt at 2.88 Å and 4 Ca at 3.28 Å", "Rh2": "5 Si at 2.41 Å and 4 Ca at 3.11 Å", "Pt": "4 Si at 2.44 Å, 4 Rh at 2.88 Å and 4 Ca at 3.28 Å", "Si1 and Si2": "4 Rh at 2.41 Å, 4 Si at 2.88 Å and 4 Ca at 3.19 Å", "Si3": "3 Rh (1 at 2.41 and 2 at 2.44 Å), 2 Pt at 2.44 Å and 4 Ca at 3.14 Å"}, "shortest_distances_of_other_pairs_Å": {"Rh–Rh": 3.86}, "lowest_mixture_of_other_formulas": [{"formula": "CaRh2Si2", "space_group": "I4/mmm", "share_of_atoms": 0.667, "formation_energy_eV_per_atom": -1.046, "structure_is_from": "the Materials Project"}, {"formula": "Ca2RhPt3Si4", "space_group": "P-4m2", "share_of_atoms": 0.333, "formation_energy_eV_per_atom": -1.036, "structure_is_from": "Alexandria"}], "energy_above_that_mixture_meV_per_atom": 89}, "structure": {"cell": {"a": 4.076, "c": 10.065}, "sites": [["Ca", "2g", 0, 0.5, 0.2557], ["Rh", "1a", 0, 0, 0], ["Rh", "2g", 0, 0.5, 0.6273], ["Pt", "1b", 0.5, 0.5, 0], ["Si", "1c", 0.5, 0.5, 0.5], ["Si", "1d", 0, 0, 0.5], ["Si", "2g", 0, 0.5, 0.8672]], "relaxed_in": "r²SCAN", "before_relaxation": {"source": "a calculated one from the Alexandria database", "space_group": "P-4m2", "cell": {"a": 4.1, "c": 10.135}, "sites": [["Ca", "2g", 0, 0.5, 0.2557], ["Rh", "1a", 0, 0, 0], ["Rh", "2g", 0, 0.5, 0.6268], ["Pt", "1b", 0.5, 0.5, 0], ["Si", "1c", 0.5, 0.5, 0.5], ["Si", "1d", 0, 0, 0.5], ["Si", "2g", 0, 0.5, 0.8664]]}}, "notes_on_the_results": {"notes": ["No lower state came from starting with parallel or opposed spins."]}, "run_times": {"relaxation_and_ground_state": ["The learned potential PET-MAD, first guess at the structure, which DFT may not use (10 atoms): 16 s on 4 vCPUs (AMD EPYC).", "r²SCAN single point, 11 runs: from 7 s (10 atoms, 196 k-points, light settings) to 54 s (20 atoms, 98 k-points, spin-polarised, light settings) on 4 vCPUs, summing to 4.3 min.", "r²SCAN single point (20 atoms, 108 k-points, spin-polarised, light settings): 24 s on 16 vCPUs (AMD EPYC).", "r²SCAN relaxation, 2 runs (10 atoms, 6 steps): 10 s (256 k-points) and 16 s (576 k-points) on 16 vCPUs (AMD EPYC).", "r²SCAN single point with band energies (10 atoms, 256 k-points, bands at 148 k-points): 12 s on 16 vCPUs (AMD EPYC).", "r²SCAN single point with density of states (10 atoms, 147 k-points, 1,176-point k-mesh for the density of states): 16 s on 4 vCPUs (AMD EPYC).", "r²SCAN+SOC single point with density of states (10 atoms, 147 k-points, 1,176-point k-mesh for the density of states): 29 s on 16 vCPUs (AMD EPYC).", "Together these used 44 vCPU-minutes."]}}